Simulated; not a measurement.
{"formula": "BaB6", "space_group": "Pm-3m", "property": "the elastic constants, and the bulk, shear and Young's moduli", "method": {"name": "small strains, starting from the crystal as relaxed in vdW-DF3-opt2", "program": "VASP 6.6.1", "run_in": "vdW-DF3-opt2", "as_run": ["VASP strained the relaxed crystal, in vdW-DF3-opt2."], "in_general": "The cell is strained slightly along each independent direction, its atoms are relaxed, and the elastic constants are read from the stresses, in the ground state's own method and magnetic order. The moduli are Hill's means for a dense polycrystal at 0 K. They say how a perfect crystal gives at first, and nothing of when it yields or breaks. Our DFT code, VASP or ABINIT gives the forces and stresses, and our own scripts fit the constants to them. Outside our DFT code they also relax the atoms, and they correct VASP's stress for its cutoff."}, "notes": ["VASP strained the relaxed crystal, in vdW-DF3-opt2."], "values": {"bulk_modulus_in_GPa": 151, "shear_modulus_in_GPa": 135, "Young's_modulus_in_GPa": 312}, "structure": {"cell": {"a": 4.249}, "sites": [["Ba", "1a", 0, 0, 0], ["B", "6f", 0.2043, 0.5, 0.5]], "relaxed_in": "vdW-DF3-opt2", "starting_structure": "a measured one from the Crystallography Open Database"}, "notes_on_the_results": {"notes": ["Elastic constants in GPa (atoms relaxed under strains of about 1%): C₁₁ = 396, C₁₂ = 28.6, C₄₄ = 109.", "A polycrystal, by Hill's mean: bulk modulus 151 GPa, shear modulus 135 GPa, Young's modulus 312 GPa, Poisson's ratio 0.16."]}, "run_times": {"this_calculation": ["The learned potential PET-OMat, finite-difference Hessian to precondition DFT's relaxation, 2 runs (7 atoms): 11 s each on 4 vCPUs (AMD EPYC).", "VASP, vdW-DF3-opt2 relaxation in a fixed cell for the elastic constants, 2 runs (7 atoms, 16×16×16 k-mesh, 3 steps): 4.8 min each on 16 vCPUs.", "Together these used 2.6 vCPU-hours."]}}